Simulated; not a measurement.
{"property": "local vibrational modes of a defect", "host": "germanium", "formula": "Ge", "defect": "C on a site of Ge paired with Si on a site of Ge", "symbol": "C_Ge–Si_Ge", "charge": "0", "space_group_of_the_host": "Fd-3m", "series": ["Local modes of C on a site of Ge paired with another defect, in germanium", "Local modes of C_Ge–Si_Ge in germanium, by charge", "Local modes of C_Ge–Si_Ge(0) across hosts"], "method": "Every value is calculated by DFT, and not measured, in the plane-wave PAW program VASP 6.6.1, and is in the meta-GGA r²SCAN unless it's under another method's name. The cell has 64 sites, on the measured lattice (at 298 K, doi:10.1107/S0021889875010965), with a shifted 2×2×2 k-mesh, a cutoff of 500 eV and the PAW files C_GW_new, Ge_d and Si. Each run began with a rough one in PBEsol. The form and spin that it starts from were the lowest at this charge in HSE06, in a search of many sites, shapes and spins in our DFT code, on an earlier build, in which this charge is stable for some Fermi levels. That leaves out states whose carrier spreads into the host's bands. Such a search misses a lower form in about 4% of cases. r²SCAN relaxed that start, and moved each light atom (C#2 and Si#1) by ±0.02 Å along three axes. The other force constants began as the perfect supercell's in r²SCAN, with guessed springs for new bonds. Those that a local mode needs were then calculated, by further moves along it, until at least 95% of it lay along calculated moves. That analysis is by our own code. To compare methods, r²SCAN, the screened hybrid HSE06 and the GGAs PBEsol and RPBE were each set to relax the defect in a cell of 64 sites with one k-point, and to move it there along the highest of those modes, up to three (only the highest of a degenerate set), allowing for a small change in their shape. All keep that one lattice. Each method's own would change its values. There is no dispersion term, spin–orbit coupling, temperature or zero-point expansion of the lattice.", "lab_check": "For modes of heavier atoms, r²SCAN passed a check against 45 measured lines in semiconductors, with none in an oxide. It found no mode for one. Its harmonic values of the rest were 2.0% off on average and 9% at worst, and its changes between defects in one host were 8% off, with the right sign in 269 of the 270 that were over 3%. HSE06 was about 2% off, and PBEsol and RPBE 3 to 4% too low. Over both H and heavier atoms, 45 isotope shifts were 4.6% off. Most of the measured lines were read in abstracts, reviews and tables, and no mode in a gap of the host's bands was among them.", "known_error": "No larger cell was tried in this host. In silicon, a cell of this size with this k-mesh mostly gave wavenumbers up to 3% lower than one of 216 sites, and another structure for H beside Pt or Ag. Harder PAW files at 950 eV changed 115 defects' modes by 0.5% on average and 7% at most. Moving every atom changed three defects' by at most 0.2%. A mode near a band's edge can count as local in one cell and not in another, and one can be missed if it's weakly localised, above all in a gap, or if it lies mostly on a displaced neighbour. Under 1,000 cm⁻¹ HSE06's values, which come from its forces, are now and then rough. ", "definitions": "A local mode here lies outside the perfect crystal's phonon bands (over 1% above their top, or in a gap and 2.5% clear of them), and has at least 30% of its kinetic energy on the light atoms and their neighbours. The defect's other atoms may have modes of their own, which are given apart, and only where they were calculated and lie over 2% above the bands. The point group is that of the atoms within about 3 Å of the defect, to 0.05 Å. Modes that it makes degenerate are given as one, at their mean, since the cell's shape and its k-points can split them, and can lower the point group too. Wavenumbers are harmonic unless they're called anharmonic, and are for each element's commonest isotope. Whether a mode shows in infrared absorption or Raman scattering isn't calculated. A light atom's force constants and own wavenumbers are with every other atom held, along its three principal axes, and aren't lines of a spectrum. Its quartiles are those of the wavenumbers among which its kinetic energy along that axis is shared once all atoms move. Inside the host's bands these are rough, since they rest mostly on the perfect crystal's force constants, and are no sharp lines. A small v is a vacancy.", "structure_in_r²SCAN": {"shape": "One Si lies 0.38 Å from a 4-fold site of Ge, with 1 C at 1.99 Å and 3 Ge at 2.47 Å. One C lies on a 4-fold site of Ge, with 1 Si at 1.99 Å and 3 Ge at 2.14 Å. Those two atoms are 1.99 Å apart.", "point_group": "C3v", "atoms_Å": {"Si#1": "0.000 0.000 0.000", "C#2": "1.150 -1.150 1.151", "Ge#3": "2.403 0.042 2.403", "Ge#4": "2.403 -2.403 -0.042", "Ge#5": "-0.042 -2.403 2.404", "Ge#6": "1.179 1.534 -1.534", "Ge#7": "-1.534 1.534 1.179", "Ge#8": "-1.534 -1.179 -1.534"}, "largest_force_left_eV/Å": 0.005}, "electrons_in_r²SCAN": {"net_spin_μB": 0, "least_gap_within_one_spin_at_the_k_point_eV": 0.77, "energies_of_other_net_spins_above_it_unrelaxed_with_64_sites_and_one_k_point_eV": {"2 μB": 0.68}}, "top_of_the_host's_phonon_bands_in_r²SCAN": "297 cm⁻¹, from the force constants of a perfect cell of 216 sites.", "local_modes": [{"r²SCAN_wavenumber_cm⁻¹": 575, "degeneracy": 1, "lies": "94% above the host's phonon bands", "motion": "It mainly stretches Si#1–C#2.", "shares_of_its_kinetic_energy": {"C#2": 0.84, "Si#1": 0.15}, "moves_for_a_longest_of_1": {"Si#1": "-0.16 0.16 -0.16", "C#2": "0.58 -0.58 0.58"}, "changes_of_bonds_with_those_moves": {"Si#1–C#2": 1.28, "C#2–Ge#3": -0.37, "C#2–Ge#4": -0.37, "C#2–Ge#5": -0.37, "Si#1–Ge#8": -0.13, "Si#1–Ge#6": -0.13, "Si#1–Ge#7": -0.13}, "direction_of_C#2's_move": "0° from a ⟨111⟩ direction", "isotopes_in_r²SCAN": [{"change": "¹³C in place of ¹²C at C#2", "wavenumber_cm⁻¹": 557, "shift_cm⁻¹": -18.8}, {"change": "³⁰Si in place of ²⁸Si at Si#1", "wavenumber_cm⁻¹": 573, "shift_cm⁻¹": -2.8}], "by_method_with_64_sites_and_one_k_point_cm⁻¹": {"r²SCAN": 587, "HSE06": 603, "PBEsol": 588, "RPBE": 598}, "methods'_range_as_%_of_their_mean": 2.7}, {"r²SCAN_wavenumber_cm⁻¹": 494, "degeneracy": 2, "split_in_this_cell_into_cm⁻¹": [495, 494], "lies": "67% above the host's phonon bands", "shares_of_its_kinetic_energy": {"C#2": 0.9, "Si#1": 0.06}, "isotopes_in_r²SCAN": [{"change": "¹³C in place of ¹²C at C#2", "wavenumber_cm⁻¹": 477, "shift_cm⁻¹": -17.3}, {"change": "³⁰Si in place of ²⁸Si at Si#1", "wavenumber_cm⁻¹": 493, "shift_cm⁻¹": -0.9}], "by_method_with_64_sites_and_one_k_point_cm⁻¹": {"r²SCAN": 509, "HSE06": 529, "PBEsol": 504, "RPBE": 510}, "methods'_range_as_%_of_their_mean": 4.8}, {"r²SCAN_wavenumber_cm⁻¹": 351, "degeneracy": 2, "split_in_this_cell_into_cm⁻¹": [351, 351], "lies": "18% above the host's phonon bands", "shares_of_its_kinetic_energy": {"Si#1": 0.75, "Ge#6": 0.06, "Ge#7": 0.06, "Ge#8": 0.06, "C#2": 0.05}, "isotopes_in_r²SCAN": [{"change": "¹³C in place of ¹²C at C#2", "wavenumber_cm⁻¹": 351, "shift_cm⁻¹": -0.7}, {"change": "³⁰Si in place of ²⁸Si at Si#1", "wavenumber_cm⁻¹": 343, "shift_cm⁻¹": -8.9}], "by_method_with_64_sites_and_one_k_point_cm⁻¹": {"r²SCAN": 359, "HSE06": 365, "PBEsol": 350, "RPBE": 361}, "methods'_range_as_%_of_their_mean": 4.4}, {"r²SCAN_wavenumber_cm⁻¹": 324, "degeneracy": 1, "lies": "9% above the host's phonon bands", "shares_of_its_kinetic_energy": {"Si#1": 0.6, "C#2": 0.09, "Ge#6": 0.05, "Ge#7": 0.05, "Ge#8": 0.05, "Ge#3": 0.03, "Ge#4": 0.03, "Ge#5": 0.03}, "moves_for_a_longest_of_1": {"Si#1": "0.58 -0.58 0.58", "C#2": "0.35 -0.35 0.35", "Ge#3": "-0.10 0.01 -0.10", "Ge#4": "-0.10 0.10 -0.01", "Ge#5": "-0.01 0.10 -0.10", "Ge#6": "0.01 0.13 -0.13", "Ge#7": "-0.13 0.13 0.01", "Ge#8": "-0.13 -0.01 -0.13"}, "changes_of_bonds_with_those_moves": {"Si#1–C#2": -0.4, "C#2–Ge#3": -0.32, "C#2–Ge#4": -0.32, "C#2–Ge#5": -0.32, "Si#1–Ge#8": 0.6, "Si#1–Ge#6": 0.61, "Si#1–Ge#7": 0.61}, "direction_of_Si#1's_move": "0° from a ⟨111⟩ direction", "isotopes_in_r²SCAN": [{"change": "¹³C in place of ¹²C at C#2", "wavenumber_cm⁻¹": 323, "shift_cm⁻¹": -1.3}, {"change": "³⁰Si in place of ²⁸Si at Si#1", "wavenumber_cm⁻¹": 318, "shift_cm⁻¹": -6.6}]}], "light_atoms_in_r²SCAN": [{"atom": "C#2", "neighbours_Å": {"Si#1": 1.993, "Ge#3": 2.135, "Ge#4": 2.135, "Ge#5": 2.136}, "principal_axes": [{"axis": "-0.58 0.58 -0.58", "force_constant_eV/Å²": 12.7, "own_wavenumber_cm⁻¹": 538, "quartiles_cm⁻¹": [580, 580, 580]}, {"axis": "0.14 0.77 0.62", "force_constant_eV/Å²": 9.99, "own_wavenumber_cm⁻¹": 476, "quartiles_cm⁻¹": [490, 490, 490]}, {"axis": "0.80 0.28 -0.53", "force_constant_eV/Å²": 9.96, "own_wavenumber_cm⁻¹": 475, "quartiles_cm⁻¹": [490, 490, 490]}]}, {"atom": "Si#1", "neighbours_Å": {"C#2": 1.993, "Ge#8": 2.469, "Ge#6": 2.469, "Ge#7": 2.469}, "principal_axes": [{"axis": "-0.58 0.58 -0.58", "force_constant_eV/Å²": 12.5, "own_wavenumber_cm⁻¹": 349, "quartiles_cm⁻¹": [320, 320, 320]}, {"axis": "0.33 0.81 0.48", "force_constant_eV/Å²": 11.5, "own_wavenumber_cm⁻¹": 335, "quartiles_cm⁻¹": [350, 350, 350]}, {"axis": "0.75 0.08 -0.66", "force_constant_eV/Å²": 11.5, "own_wavenumber_cm⁻¹": 335, "quartiles_cm⁻¹": [350, 350, 350]}]}], "bonds_by_method_with_64_sites_and_one_k_point_Å": {"Si#1–C#2": {"r²SCAN": 1.989, "HSE06": 1.989, "PBEsol": 1.983, "RPBE": 1.979}}, "host_crystal": {"primitive_cell_Å": ["0.0000 2.8289 -2.8289", "-2.8285 -2.8288 0.0000", "0.0000 2.8289 2.8289"], "supercell_matrices": {"64 sites": [[2, 4, 2], [2, 0, 2], [2, 0, -2]]}}, "run_times": ["r²SCAN relaxation, force constants and local modes, in VASP, in the small cell, on a 2×2×2 k-mesh (64 atoms): 9,019 s on 32 vCPUs (Intel Xeon).", "r²SCAN relaxation and displacements, in VASP, in the small cell (64 atoms): 1,910 s on 16 vCPUs (Intel Xeon).", "HSE06 relaxation and displacements, in VASP, in the small cell (64 atoms): 4,495 s on 32 vCPUs (AMD EPYC).", "PBEsol relaxation and displacements, in VASP, in the small cell (64 atoms): 810 s on 16 vCPUs (AMD EPYC).", "RPBE relaxation and displacements, in VASP, in the small cell (64 atoms): 684 s on 16 vCPUs (AMD EPYC).", "r²SCAN single point at another spin, in VASP, in the small cell (64 atoms): 285 s on 32 vCPUs (AMD EPYC)."]}